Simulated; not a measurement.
{"formula": "MgRh2SnO6", "space_group": "R3", "property": "surface energy and band edges", "of": {"face": "(0 0 0 1)", "terminations": ["Rh, with 3 O at 0.98 Å and Sn at 1.83 Å beneath it as cut", "Mg, with 3 O at 0.85 Å beneath it as cut"]}, "method": {"name": "r²SCAN on a slab", "program": "dft"}, "notes": ["The cut breaks 12.8 Mg–O (2.15 Å) and 12.8 Rh–O (2.06 Å) bonds per nm², for the two new faces together.", "The slab's two sides differ, so its energy and stress are their means, and any pair of numbers is in the order of the terminations.", "The slab is bare and stoichiometric. A learned potential (PET-OMat) chose its cut.", "The values leave out spin–orbit coupling.", "The remaining notes are on the crystal's structure and ground state.", "In our tests on compounds of Rh, Ir, Pd, Pt or Au with oxygen or a halogen, the gap in r²SCAN was typically 30 to 50% narrower than HSE06's, which may itself be too wide."], "caution": "Some of these results are doubtful; see the notes after them.", "structure": {"cell": {"a": 5.208, "c": 13.91}, "sites": [["Mg", "3a", 0, 0, 0], ["Rh", "3a", 0, 0, 0.2031], ["Rh", "3a", 0, 0, 0.7028], ["Sn", "3a", 0, 0, 0.5009], ["O", "9b", 0.0363, 0.6701, 0.2721], ["O", "9b", 0.0356, 0.3656, 0.7731]], "relaxed_in": "r²SCAN", "starting_structure": "a calculated one from the Alexandria database", "slab": {"atoms": 50, "thickness_A": 23.2, "surface_cell": {"a": 5.21, "b": 5.21, "gamma": 120.0}}}, "values": {"mean_surface_energy_J_per_m2": null, "ionisation_energy_eV": null, "electron_affinity_eV": null}, "ground_state": {"method": "r²SCAN", "program": "dft", "energy_above_hull_meV_per_atom": 19, "magnetic_order": "none"}, "notes_on_the_results": {"notes": ["As cut, the slab has an electric field inside, from a polar cut or from charge that passes between its sides, and it wasn't relaxed. Another termination of this face needn't have one. Such a field tilts a slab's levels, and makes its energy depend on its thickness. So its figures are unreliable, and none is given as a value."], "on_the_method": {"known_error": "None applies, since it gives no value."}}, "run_times": {"this_property": ["The learned potential PET-OMat, first guess at the structure, which DFT may not use (10 atoms): 4 s on 4 vCPUs (AMD EPYC).", "The learned potential PET-OMat, screening and relaxations of candidate slabs, 3 runs (at most 128 atoms): from 1.8 min (1 face) to 8.8 min (14 faces) on 16 vCPUs, summing to 12 min.", "r²SCAN single point, 26 runs: from 15 s (20 atoms, 72 k-points) to 15 min (100 atoms, 66 k-points, cell with vacuum) on 16 vCPUs (Intel Xeon), summing to 74 min.", "r²SCAN single point, 5 runs: from 16 s (10 atoms, 112 k-points) to 54 s (20 atoms, 72 k-points) on 4 vCPUs (Intel Xeon), summing to 2.5 min.", "r²SCAN relaxation in a fixed cell, 9 runs (cell with vacuum): from 14 s (30 atoms, 16 k-points, 7 steps) to 11 min (100 atoms, 28 k-points, 8 steps) on 16 vCPUs (Intel Xeon), summing to 22 min.", "r²SCAN single point with band energies (50 atoms, 110 k-points, bands at 38 k-points, cell with vacuum): 5.4 min on 16 vCPUs (Intel Xeon).", "r²SCAN single point with band energies, 2 runs (10 atoms, bands at 1 k-point): 9 s (98 k-points) and 9 s (4×4×4 k-mesh) on 4 vCPUs (Intel Xeon).", "HSE06 single point with band energies (10 atoms, 98 k-points, bands at 4 k-points): 24 s on 16 vCPUs (Intel Xeon).", "HSE06 single point, 3 runs (cell with vacuum): from 1.9 min (30 atoms, 16 k-points) to 7.8 min (60 atoms, 12 k-points) on 16 vCPUs (Intel Xeon), summing to 12 min.", "Together these used 34 vCPU-hours.", "These runs were for 6 cuts of its faces together."]}}